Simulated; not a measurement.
{"formula": "Pd5In", "space_group": "P-62m", "property": "plasma frequency and Fermi velocity", "method": {"name": "r²SCAN", "program": "The DFT code and BoltzTraP2 26.3.1", "known_error": "In our tests on 28 metals, its plasma frequencies missed the measured ones by 13% in the median and were mostly too high, most of all in the magnets Fe and FeSn, at 1.7 and 2.6 times the measured."}, "notes": ["BoltzTraP2 interpolated the bands from 1125 irreducible k-points. The sums over the Fermi surface are at 300 K, without spin–orbit coupling. The plasma frequency is Drude's, unscreened. All electrons are taken to have one mean free path λ, which isn't calculated. Correlations that make electrons heavier are left out."], "caution": "The crystal's structure or ground state is in some doubt; see the notes after the results.", "values": {"plasma_frequency_eV": 4.68, "rms_fermi_velocity_1e5_m_per_s": 4.33, "resistivity_times_mean_free_path_1e-16_ohm_m2": 11.5, "lowest_plasma_frequency_eV": 4.21, "highest_plasma_frequency_eV": 4.9, "resistivity_times_mean_free_path_along_best_axis_1e-16_ohm_m2": 10.1, "resistivity_times_mean_free_path_along_worst_axis_1e-16_ohm_m2": 15.8}, "structure": {"cell": {"a": 4.842, "c": 4.616}, "sites": [["Pd", "2c", "1/3", "2/3", 0], ["Pd", "3g", 0.3377, 0, 0.5], ["In", "1a", 0, 0, 0]], "relaxed_in": "r²SCAN", "starting_structure": "a calculated one, made by putting other elements into a structure from the Materials Project or the Crystallography Open Database and relaxing it with the learned potential PET-OMat"}, "ground_state": {"method": "r²SCAN", "program": "dft", "energy_above_hull_meV_per_atom": 12, "magnetic_order": "none"}, "notes_on_the_results": {"notes": ["The plasma frequency is 4.90 eV in the ab plane and 4.21 along c, with a root mean square of 4.68.", "The resistivity times λ is 10.1 × 10⁻¹⁶ Ω m² in the ab plane and 15.8 along c, with a harmonic mean of 11.5.", "The remaining notes are on the crystal's structure and ground state.", "Another structure of this formula, one from Alexandria in space group Cmmm, lies 9 meV per atom below the crystal."]}, "run_times": {"this_property": ["r²SCAN single point with band energies, 5 runs (6 atoms, 576 k-points): from 15 s (bands at 192 k-points) to 43 s (bands at 320 k-points) on 4 vCPUs (AMD EPYC), summing to 2.3 min.", "r²SCAN single point with band energies, 2 runs (6 atoms, 576 k-points): 12 s (bands at 440 k-points) and 20 s (bands at 1,125 k-points) on 16 vCPUs (AMD EPYC).", "BoltzTraP2, band interpolation and Boltzmann transport, 4 runs (6 atoms): from 12 s (7 bands, 440 irreducible k-points) to 20 s (8 bands, 1,125 irreducible k-points) on 4 vCPUs (AMD EPYC), summing to 64 s.", "Together these used 22 vCPU-minutes."]}}